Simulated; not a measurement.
{"formula": "Y2Sc4Ga3N3", "space_group": "C2/c", "property": "orbital make-up of the electronic states", "method": {"name": "r²SCAN, with Löwdin's projections of the states", "program": "our DFT code", "known_error": "In our tests on 61 crystals, our DFT code and VASP agreed within 0.05 eV on a centre and 1 point on a share nine times in ten, but another choice of orbitals often changes a share by 10 to 60% of itself, and typically moves a centre by 0.1 eV, or by 0.3 for an early metal's d and 0.7 for a metal's p."}, "notes": ["Our DFT code projects the states on free atoms' orbitals, made orthogonal by Löwdin's method, and our own script averages over energy, so counts and shares are approximate.", "A shell's centre is the mean energy of the middle 80% of its filled states, over all its element's atoms, and its marks are the means around their 10% and 90% points. Its count includes its share of the bonds, so a formally empty shell has one too.", "What a shell has below the lowest energy that is counted, as in the 2s bands of N, O and F, is left out, so its count can be short.", "Energies are from the Fermi level, and states are counted down to −12 eV, or −17 for Ga 4s. A shell may have gaps between its marks, so its centre is a mean and needn't be a level. Weight in a distant band can pull a mark far out, and the centre too.", "Densities of states are of both spins, and are converged to about 5%, except beside narrow peaks and in dips. Those at the Fermi level are averaged over about 0.1 eV, so beside a steep edge they take in its tail.", "The rest of the states lies in shells that aren't named, such as most elements' outer s, or in no orbital, as between the atoms. Most metals' empty p shells aren't projected on, so their neighbours' counts and shares take in part of that weight.", "The d shells of Y and Sc are wide enough to take in part of the neighbours' states, so their weight in the filled states and at the Fermi level can be too high."], "values": {"filled_shells": {"Y 4d": {"electrons_per_atom": 1.8, "centre_eV": -2.52, "lower_mark_eV": -5.3, "upper_mark_eV": -0.4}, "Sc 3d": {"electrons_per_atom": 1.6, "centre_eV": -2.52, "lower_mark_eV": -4.8, "upper_mark_eV": -0.4}, "Ga 4s": {"electrons_per_atom": 1.1, "centre_eV": -6.16, "lower_mark_eV": -8.6, "upper_mark_eV": -2.9}, "Ga 4p": {"electrons_per_atom": 2.4, "centre_eV": -2.25, "lower_mark_eV": -6.4, "upper_mark_eV": -0.6}, "N 2p": {"electrons_per_atom": 4.2, "centre_eV": -3.9, "lower_mark_eV": -4.8, "upper_mark_eV": -3.1}}, "states_at_the_fermi_level_per_eV_per_atom": 0.21, "mean_states_per_eV_per_atom_in_ranges_from_the_fermi_level": {"−1.5 to 0 eV": 0.44, "−0.3 to 0 eV": 0.32, "0 to 0.3 eV": 0.22, "0 to 1.5 eV": 0.38}, "shares_at_the_fermi_level_percent": {"Sc 3d": 51, "Y 4d": 26, "Ga 4p": 14, "Ga 4s": 2, "N 2p": 2, "the rest": 5}, "states_at_the_fermi_level_per_eV_per_atom_of_its_element": {"Y 4d": 0.32, "Sc 3d": 0.32, "Ga 4s": 0.017, "Ga 4p": 0.12, "N 2p": 0.016}}, "structure": {"cell": {"a": 9.814, "b": 5.67, "c": 14.526, "beta": 103.28}, "sites": [["Y", "8f", 0.0441, 0.0827, 0.8875], ["Sc", "8f", 0.1103, 0.411, 0.0815], ["Sc", "8f", 0.2253, 0.4184, 0.4185], ["Ga", "4e", 0, 0.447, 0.25], ["Ga", "8f", 0.2341, 0.1495, 0.25], ["N", "4c", 0.25, 0.25, 0], ["N", "8f", 0.0843, 0.2528, 0.5]], "relaxed_in": "r²SCAN", "starting_structure": "a calculated one from the Open Quantum Materials Database"}, "ground_state": {"method": "r²SCAN", "program": "our DFT code", "energy_above_hull_meV_per_atom": 98, "magnetic_order": "none"}, "notes_on_the_results": {"notes": ["Within 1.5 eV of the Fermi level the density of states, per eV and atom and averaged over about 0.1 eV, is highest (0.84) at −0.65 eV. It stays above half of that from −0.88 to −0.48 eV. Within 1.5 eV of the Fermi level it is lowest (0.18) at +0.05 eV."]}, "run_times": {"this_property": ["Our DFT code, r²SCAN single point with density of states (24 atoms, 8×8×8 k-mesh, 14×14×14 k-mesh for the density of states): 6.4 min on 16 vCPUs (Intel Xeon)."]}}